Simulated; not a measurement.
{"formula": "Dy(IO3)3", "space_group": "P2_1/c", "property": "point defect", "of": {"defect": "Zr on Dy's site"}, "method": {"name": "r²SCAN supercell at one k-point, searched from several starting structures in PBEsol, corrected for its size, and set against HSE06's band edges", "program": "VASP 6.6.1, with our DFT code for the band edges and the permittivity, and pydefect 0.10.1 for the correction"}, "notes": ["Charges from +1 to −3 were calculated, in a supercell of 104 atoms whose images lie 11.1 Å apart. There, at one mean-value k-point, away from Γ, VASP relaxed 19 defect structures with PBEsol, and then, with r²SCAN, the best at each charge that the defect held. A relaxation stops, often at its first step in the second functional, once it is predicted to gain under 4 meV more in the first or 8 meV in the second, and that gain is counted. One that runs out of steps may have up to 50 meV left. The size correction (after Kumagai and Oba) uses a static permittivity of 8.3 to 9.8 by axis.", "Only the nearest neighbours are listed, so longer bonds may be left out.", "The remaining notes are on the crystal's structure and ground state.", "Dy is calculated as trivalent, with its 4f electrons held in the core, so their moment and levels are left out. Its PAW file is pslibrary's, regenerated with an added f projector that was set by agreement with VASP.", "The gap in r²SCAN is usually too narrow, but the 4f levels that are left out, above all Pr's and Tb's, can really lie inside a wide gap, and make the real one narrower still.", "The ground state's values with spin–orbit coupling are our DFT code's without it, plus the changes that VASP finds in r²SCAN, since our DFT code can't add it with our PAW files that hold 4f electrons in the core."], "caution": "Some of these results are doubtful; see the notes after them.", "values": {"stable_charges": null, "transition_levels": null, "formation_energy_with_fermi_level_at_valence_band_top_eV": null, "formation_energy_with_fermi_level_in_mid_gap_eV": null}, "structure": {"cell": {"a": 7.072, "b": 8.544, "c": 13.354, "beta": 99.3}, "sites": [["Dy", "4e", 0.17, 0.2426, 0.1452], ["I", "4e", 0.1641, 0.704, 0.1107], ["I", "4e", 0.2683, 0.025, 0.8894], ["I", "4e", 0.3298, 0.5448, 0.8558], ["O", "4e", 0.0206, 0.5268, 0.3893], ["O", "4e", 0.0313, 0.167, 0.4915], ["O", "4e", 0.1503, 0.6971, 0.8233], ["O", "4e", 0.1489, 0.5236, 0.1807], ["O", "4e", 0.2217, 0.2119, 0.8234], ["O", "4e", 0.3221, 0.0847, 0.0201], ["O", "4e", 0.3369, 0.0307, 0.2296], ["O", "4e", 0.3664, 0.6633, 0.0474], ["O", "4e", 0.4675, 0.1716, 0.6399]], "relaxed_in": "r²SCAN", "starting_structure": "a calculated one from the Materials Project"}, "ground_state": {"method": "r²SCAN", "program": "our DFT code", "energy_above_hull_meV_per_atom": 0, "magnetic_order_without_4f_moments": "none"}, "notes_on_the_results": {"notes": ["The band edges are HSE06's, by our DFT code, 4.9 eV apart. Aligned by the mean electrostatic potential, HSE06's valence-band top lies 0.59 eV below r²SCAN's, and its conduction-band bottom 0.37 eV above r²SCAN's, whose gap is 3.94 eV with the supercell's settings. These values leave out spin–orbit coupling, which narrows the ground state's gap by 0.05 eV. The 4f electrons of Dy are held in the core, so any band edge, level or trapping that they would bring is left out. Unless it is said below, a deep level stays put while those edges move, so its depth changes by that edge's shift.", "The defect's levels aren't settled, since at a charge of −2 and −3 the whole cell rearranged. Started from the same rearrangement, the perfect supercell gains nothing that matters in PBEsol, so the rearrangement is the defect's own, and reaches too far for this cell.", "The study goes on without counting those runs of the defect, so none of the numbers below is settled. That leaves no calculated state at a charge of −2 and −3, though one there may be stable. It may lie far lower, so any formation energy below may be far too high, and any charge beyond those that were calculated is a guess. As the Fermi level rises through the gap, the defect's charge goes from +1 to −1. (+1/−1) lies 3.03 eV above the valence-band top and 1.87 eV below the conduction-band bottom. It takes more than one electron at once (negative U), and there the charge 0 lies 0.36 eV higher. A missing state could only deepen the donor level.", "At a charge of +1, it has 8 O at 2.11 to 2.51 Å, where Dy had 8 O at 2.24 to 2.52 Å. At a charge of −1, it has 8 O at 1.92 to 2.54 Å, where Dy had 8 O at 2.24 to 2.52 Å, and 2 O atoms have moved 0.9 to 1.2 Å off their sites.", "Formation energy, not settled: 1.75 eV with the Fermi level in mid-gap (−0.70 eV at the valence-band top and 0.45 eV at the conduction-band bottom), with chemical potentials, counted from the elements at 0 K, of −11.10 eV for Zr and −10.07 eV for Dy, in equilibrium with I₂ gas at 1000 K and 1 bar, solid DyO(IO₃) (structure by analogy) and solid ZrO₂ from the Materials Project. By these energies the crystal can't form from I₂ and O₂ at 1000 K and 1 bar (−1.06 eV for I and −1.10 eV for O), so the growth that needs the least of those gases is taken, whether or not it is the best. Where the energy is below zero, the defect would form until it had moved the Fermi level. The competing phases have Dy only as trivalent, so a real phase with another valence could raise the defect's least cost.", "At a charge of −1 the defect can capture a hole from the valence-band top, which frees 2.67 eV. Its luminescence isn't settled, since its levels aren't, so these numbers are only for information. The atoms then move, by 7.9 amu^½ Å in mass-weighted distance, and give 0.87 eV to phonons, so the emission peaks at 1.80 eV. Of that relaxation, 0.17 eV is the correction for the cell's size, mostly for the ions' polarisation beyond it. The motion and its forces are only those within the cell. By the forces that set off that motion, the phonons' mean energy is 49 meV, and so the Huang–Rhys factor is 18. That makes the band 0.49 eV wide at half its height in the cold, and 0.56 eV at 300 K. The two states' parabolas cross 0.93 eV up, which is the classical barrier to capture without light. Any error in HSE06's gap passes into these energies. This capture is at the level (0/−1), 2.67 eV above the valence-band top and 2.24 eV below the conduction-band bottom. That isn't among the levels above, since the state at a charge of 0 misses being stable by 0.36 eV where it comes nearest. In that state, with one unpaired electron and 68% of the atoms' spin on one I and one O, it has 8 O at 1.98 to 2.55 Å, where Dy had 8 O at 2.24 to 2.52 Å, and one O atom has moved 0.8 Å away from the defect's site.", "At a charge of −2 and −3 at least one starting structure didn't settle, or rearranged the whole cell, and is left out. Where Zr has a partly filled d or f shell, its levels are less sure, since r²SCAN misplaces such a shell.", "These further numbers aren't settled. States at a charge of −2 and −3 aren't counted, since the whole cell rearranged. If they are counted, then by r²SCAN's own states, at +1, 0, −1, −2 and −3, (−1/−3) lies 1.07 eV below the conduction-band bottom, and the uncounted state at a charge of −2 misses being stable by 0.56 eV.", "Another form of this crystal is 5 meV per atom lower, so this one may be unstable to a distortion that this supercell can't hold."], "on_the_method": {"known_error": "Twenty donors' levels were 0.15 eV from measured ones on average, but the seven deeper than 0.1 eV were 0.4 off and the worst 1.4; formation energies were 0.5 eV off for Schottky and Frenkel pairs, nearly all in halides, and a like calculation of neutral oxygen vacancies was 0.8 eV off."}}, "run_times": {"this_property": ["Our DFT code, r²SCAN single point (52 atoms, 18 k-points): 11 s on 16 vCPUs (AMD EPYC).", "Our DFT code, HSE06 single point with band energies (52 atoms, 12 k-points, bands at 3 k-points): 6.0 min on 32 vCPUs (AMD EPYC).", "Our DFT code, r²SCAN single point with band energies (52 atoms, 24 k-points, bands at 4 k-points): 29 s on 16 vCPUs (AMD EPYC).", "Our DFT code, r²SCAN DFPT Γ-point phonons, permittivity and Born charges with their ground state (52 atoms, 18 k-points, 32-point k-mesh for the field's response in a reduced basis): 1.8 h on 16 vCPUs (AMD EPYC).", "pydefect, finite-size charge corrections, 19 runs: 2 to 4 s each on 4 vCPUs, summing to 48 s.", "Its runs, timed or not, include those on the perfect crystal, and any on an element, but not those behind its hull of competing phases."]}}